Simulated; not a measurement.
{"formula": "Mg5Sn2Ge2", "space_group": "Cmce", "property": "Mössbauer parameters", "of": {"nucleus": "119Sn"}, "method": {"name": "r²SCAN", "program": "dft", "known_error": "In our tests its isomer shifts missed 27 measured ones by 0.12 mm/s on average, and its splittings were typically a quarter off, and too large for tin(II)."}, "notes": ["The parameters are for atoms at rest. Velocities are for the γ ray of 23.87 keV. The splitting has the sign of eQVzz, for the excited level's tabulated quadrupole moment Q of −132 mb (Stone, IAEA, INDC(NDS)-0833, 2021).", "The isomer shift is against CaSnO₃ or SnO₂, from the density at the nucleus by a straight line that is fitted to the measured shifts of 27 sites. How well it ranks similar crystals hasn't been tested.", "Spin–orbit coupling is left out, which can move the gradients at and beside Sn. In our tests it moved some heavy elements' by next to nothing, and Bi's in Bi₂Se₃ by over half.", "The remaining notes are on the crystal's structure and ground state.", "r²SCAN puts grey tin, the reference for Sn, about 0.1 eV per atom too far below white tin, the metal (against the real difference in Mehl et al., arXiv:2010.07168). So a metal's formation energy can be about 0.1 eV too high for each Sn atom, as our fit to measured intermetallics also finds, with a wide scatter. That changes its energy above the hull only where elemental Sn is a competing phase."], "values": {"sites": {"Sn": {"isomer_shift_mm_per_s": 2.35, "quadrupole_splitting_mm_per_s": 1.64, "Vzz_1e21_V_per_m2": -19.6, "asymmetry": 0.26, "Vzz_axis": "along a"}}}, "structure": {"cell": {"a": 16.259, "b": 6.929, "c": 6.931}, "sites": [["Mg", "4a", 0, 0, 0], ["Mg", "16g", 0.1219, 0.1763, 0.3242], ["Sn", "8d", 0.2322, 0, 0], ["Ge", "8f", 0, 0.1283, 0.6283]], "relaxed_in": "r²SCAN", "starting_structure": "a calculated one from the Alexandria database"}, "ground_state": {"method": "r²SCAN", "program": "dft", "energy_above_hull_meV_per_atom": 111, "magnetic_order": "none"}, "notes_on_the_results": {"notes": ["By Löwdin's projections, Sn's valence shell holds 1.77 s and 3.49 p electrons, of which the p orbital along the axis of Vzz holds 1.45 electrons, and the two across it 1.02 each on average. These counts move charge from anions to cations, so they compare only between sites with like neighbours, and to about 0.03 electron. In our tests such counts followed large changes of a gradient, but not always those of about 10%. In a few test crystals an s electron was worth about +3.6 mm/s of shift, and a p electron −0.4."]}, "run_times": {"this_property": ["r²SCAN single point with electric field gradients, 2 runs (18 atoms): 9 s (216 k-points) and 15 s (480 k-points) on 16 vCPUs (AMD EPYC).", "r²SCAN single point (18 atoms, 216 k-points): 25 s on 16 vCPUs (Intel Xeon).", "Together these used 13 vCPU-minutes."]}}